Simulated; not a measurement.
{"formula": "Hf2InB", "space_group": "P6_3/mmc", "property": "electric field gradients and quadrupole couplings", "method": {"name": "r²SCAN", "program": "dft", "known_error": "In our tests on 74 crystals, 83 quadrupole couplings of various elements lay typically 10% from the measured ones, and within 25% four times in five, though small ones can be far off."}, "notes": ["The gradients are for atoms at rest. Vzz is the tensor's principal value of largest size. A coupling is the size of eQVzz/h, for the isotope's tabulated quadrupole moment Q (Stone, IAEA, INDC(NDS)-0833, 2021).", "Spin–orbit coupling is left out, which can move the gradients at and beside Hf and In. In our tests it moved some heavy elements' by next to nothing, and Bi's in Bi₂Se₃ by over half."], "caution": "Some of these results are doubtful; see the notes after them.", "values": {"sites": {"Hf": {"Vzz_1e21_V_per_m2": 10.8, "asymmetry": 0.0, "isotope": "177Hf", "quadrupole_coupling_size_MHz": 884, "highest_NQR_line_MHz": 189}, "In": {"Vzz_1e21_V_per_m2": -28.3, "asymmetry": 0.0, "Vzz_axis": "along c", "isotope": "115In", "quadrupole_coupling_size_MHz": 528, "highest_NQR_line_MHz": 87.9}, "B": {"Vzz_1e21_V_per_m2": 0.2, "asymmetry": 0.0, "isotope": "11B", "quadrupole_coupling_size_MHz": 0.2, "highest_NQR_line_MHz": 0.1}}}, "structure": {"cell": {"a": 3.407, "c": 15.11}, "sites": [["Hf", "4f", "1/3", "2/3", 0.5839], ["In", "2c", "1/3", "2/3", 0.25], ["B", "2a", 0, 0, 0]], "relaxed_in": "r²SCAN", "starting_structure": "a calculated one, made by putting other elements into a structure from the Materials Project or the Crystallography Open Database and relaxing it with the learned potential PET-OMat"}, "ground_state": {"method": "r²SCAN", "program": "dft", "energy_above_hull_meV_per_atom": 60, "magnetic_order": "none"}, "notes_on_the_results": {"notes": ["By Löwdin's projections, In's p orbital along the axis of Vzz holds 1.06 electrons, and the two across it 0.62 each on average. These counts move charge from anions to cations, so they compare only between sites with like neighbours, and to about 0.03 electron. In our tests such counts followed large changes of a gradient, but not always those of about 10%.", "At Hf and B, a coarser mesh of k-points may change the gradient by up to a quarter, or by 0.04 × 10²¹ V/m² where it is small."]}, "run_times": {"this_property": ["r²SCAN single point with electric field gradients (8 atoms, 3,456 k-points): 15 s on 16 vCPUs (AMD EPYC).", "r²SCAN single point with electric field gradients (8 atoms, 1,805 k-points): 22 s on 4 vCPUs (AMD EPYC).", "r²SCAN single point (8 atoms, 900 k-points): 22 s on 4 vCPUs (AMD EPYC).", "Together these used 6.9 vCPU-minutes."]}}